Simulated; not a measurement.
{"formula": "Y3GeS2", "space_group": "Immm", "property": "optical response and colour of a metal", "method": {"name": "r²SCAN", "program": "dft", "known_error": "In our tests on 21 metals, its reflectance near 633 nm missed the measured one by 4 percentage points in the median, but by 19 to 28 in copper, TiN and AuAl₂, and in an earlier test by 38 in VN."}, "notes": ["The spectrum is that of independent particles, without local fields or spin–orbit coupling. The free electrons' damping isn't calculated, but taken as 0.1 eV. The transitions between bands are smeared by 0.1 eV, and their lifetimes, which would smooth peaks and dips, are left out.", "A reflectance is a flat surface's at normal incidence, and the colour is that of its mirror reflection in daylight. They and ε are means over polarisations. The film is free-standing and has that mean ε, and the sunlight is AM1.5G. The sphere is far smaller than the wavelength, and a value for a range is a mean over photon energy.", "The lowest plasmon is taken as the first energy at which ε₁ rises through zero with an ε₂ under 2, or under 5 if that zero is sharp. The strongest peak of energy loss can lie far higher. Over 8 eV ε₁ often grazes zero, so the plasmon can be many eV wide, and another zero could have counted. Its energy hasn't been tested against measurement."], "structure": {"cell": {"a": 4.019, "b": 5.655, "c": 12.005}, "sites": [["Y", "2a", 0, 0, 0], ["Y", "4i", 0, 0, 0.3346], ["Ge", "2d", 0.5, 0, 0.5], ["S", "4j", 0.5, 0, 0.167]], "relaxed_in": "r²SCAN", "starting_structure": "a calculated one from the Alexandria database"}, "values": {"unscreened_plasma_energy_of_free_electrons_eV": 4.14, "least_unscreened_plasma_energy_over_polarisations_eV": 3.94, "polarisation_of_plasmon_and_onset": "along b", "lowest_plasmon_eV": 16.9, "interband_onset_eV": null, "reflectance_percent": {"450 nm": 30, "550 nm": 31, "633 nm": 30, "650 nm": 30}, "permittivity_at_633_nm": {"ε1": 5.6, "ε2": 7.2}, "interband_ε2": {"0.5 eV": 8.9, "0.75 eV": 4.8, "1 eV": 3.2, "1.25 eV": 3.4, "1.5 eV": 3.9, "2 eV": 7.1, "3 eV": 7.9, "5 eV": 5.9}, "colour_CIELAB": {"L*": 62, "a*": 0, "b*": 1, "C*": 1}, "sunlight_absorbed_by_an_opaque_piece_percent": 60, "daylight_through_a_10_nm_film_percent": 49, "width_of_hyperbolic_range_eV": 0.0, "absorption_of_a_small_sphere_in_water_um2_per_um3": {"400 to 700 nm": 15, "700 to 1350 nm": 15}, "mean_interband_ε2_from_800_to_2500_nm": 4.2}, "ground_state": {"method": "r²SCAN", "program": "dft", "energy_above_hull_meV_per_atom": 0, "magnetic_order": "none"}, "notes_on_the_results": {"notes": ["The free electrons' plasma energy is 4.14 eV (3.9 along a, 4.4 along b and 4.1 along c). The plasmon is given for light polarised along b, where the crystal conducts best. That polarisation's ε₁ first rises through zero at 1.33 eV, but with an ε₂ of 4.4 that is too damped to count as a plasmon. With such a loss a zero counts only if its width is under a fifth of its energy, and this one's width is 0.47 eV. The lowest zero that is sharp, or has little loss, is the plasmon at 16.90 eV. By axis, the lowest plasmons are: none under 8 eV (a zero at 1.30 eV is too damped) along a, none under 8 eV (a zero at 1.33 eV is too damped) along b and 1.29 eV along c.", "Up to 8 eV, the mean ε₂ of the transitions between bands has a local peak of 7.9 at 3.2 eV. For light polarised along b, the ε₂ of the transitions between bands is already over 1 at 0.3 eV, the lowest energy that is looked at, so no onset is given. A clear window, in which it stays under 1 just above the plasmon, is looked for only where the plasmon lies under 5 eV.", "At 633 nm, depending on the polarisation, it reflects 29% along a, 29% along b and 32% along c, a contrast of 3 points.", "Between 0.5 and 5 eV, a small sphere of it in water absorbs with its most prominent peak at 1.17 eV, where its cross-section for each volume is 30 μm² per μm³ and ε is −3.4 + 2.9i for the polarisation that absorbs most. By 5 eV that cross-section has risen further, to 41. The sphere's plasmon needs ε₁ near −3.5 and a small ε₂.", "From 7.27 eV to 7.88 eV, ε₁ is negative for one polarisation and positive for another. But to count as hyperbolic it has to be larger in size than ε₂ in both, and no such range is 0.05 eV wide. Within that stretch it comes nearest at 7.38 eV, where ε is −0.42 + 6.7i along a, 0.48 + 6.7i along b and 0.47 + 6.9i along c."]}, "run_times": {"this_property": ["r²SCAN single point with independent-particle optics (6 atoms, 480 k-points, 54 empty bands, k·p interpolation between the k-points): 21 min on 4 vCPUs (AMD EPYC)."]}}